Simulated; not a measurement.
{"step": "Al(C2H5)* + H* → Al* + C2H6*", "face": "Al₃Ti(110)", "about": "Part of a network of reactions for the thermal atomic layer deposition of Al3Ti on itself. The slab was cut from the crystal at rev-vdW-DF2's lattice (a = 3.833, c = 8.610 Å), and is 8.1 Å thick, with its lowest 57% of atoms held and Al outermost. In rev-vdW-DF2 it had the lowest surface energy of 23 endings of 9 low-index faces that aren't polar, each in its smallest cell, at chemical potentials midway between those of the film's equilibria with its two neighbouring solids. In rev-vdW-DF2's tests of this slab with Cl, CO and an adatom, a finer k-mesh than the energies' moved an energy of adsorption by up to 0.03 eV (1.9%), a wider cell (where the site was the same) by 0.007 eV (0.5%), and more held layers by 0.07 eV (4.5%), where the percentages are of those energies' mean size.", "method": "Plane-wave PAW DFT in our DFT code. rev-vdW-DF2 made the structures and vibrations, from starts that learned potentials proposed, and r²SCAN+rVV10, optB88-vdW and RPBE are single points on those structures. optB88-vdW is close kin to rev-vdW-DF2, so their agreement shows little, and RPBE has no dispersion, so it binds large fragments too weakly. A star marks what is adsorbed. Each fragment is alone in its cell on a clean face, where a film that grows is crowded and rough. Energies are electronic, with no zero-point energy unless they say so. The slab is Al66Ti18, with its lowest 48 atoms held, in a cell of 1.40 nm² by 27.5 Å, with a dipole correction. Its k-mesh is 2×2 shifted for structures and 3×3 shifted for energies, which are extrapolated from a Gaussian smearing of 0.2 eV. Each energy had a search for lower electronic states. rev-vdW-DF2's also tested for a magnet, and the other methods have spin only where it found one. Wavenumbers are with the slab held still, so by the reduced mass the stretch of a bond to one of its atoms is too low, by up to about half where that atom is much the lighter. Reactants and products are each at their lowest found, and apart, from runs that aren't among those timed here. Atoms count as bonded within 1.22 times the sum of their covalent radii plus 0.1 Å, and hollows of different stacking aren't told apart.", "search": "The learned potential PET-MAD began 18 scans and 40 guesses with the bonds half made, and refined the lowest, which it also tried at 24 other places. Another learned potential climbed from 32 copies of the lowest tops. DFT tried 4 of the lowest paths, and a lower one may exist. Moves between sites and conformers are taken to be faster than the step. One calculator jumped between all these structures, which is the likely cause of any warning on its trajectory's energy.", "known_errors": ["Against 15 barriers of small molecules on Ru, Rh, Ir and NiAl, derived from measurements (three are those of functionals that match molecular beams, one of them RPBE), the mean absolute error was 0.41 eV (46% of the mean size) in rev-vdW-DF2, 0.50 (55%) in r²SCAN+rVV10, 0.35 (39%) in optB88-vdW and 0.16 (18%) in RPBE. On average rev-vdW-DF2 put the 7 from the gas 0.56 eV (77%) too low, the 5 splittings on the surface 0.29 eV (31%) too low and the 3 recombinations 0.28 eV (22%) too high. In rev-vdW-DF2, 29 differences between them of over 0.2 eV (0.87 on average) were 58% off, and 86% had the right sign. So rev-vdW-DF2 missed our pass mark (0.2 eV and 25%, with differences under 50% off and 85% right in sign). RPBE met it. Trends between faces are barely tested. No measured case had a halogen, a precursor or a large ligand, or was on Mo or a silicide.", "In all 26 whole reactions that were checked against tabulated enthalpies (of metal halides, carbonyls and RuO₄), all four methods put the way from the gaseous precursor to the film too far uphill, by a mean 1.6 to 1.9 eV a molecule (47% to 57% of the mean size). Their spread doesn't show this error, and how it's shared among the steps is unknown.", "A random 162 steps were searched again on PET-MAD alone, about three times as hard and from another seed. In rev-vdW-DF2 its top was over 0.1 eV lower (about 14% of a typical barrier) in 24, and that much higher in 11. Only 10 of the lower ones were converged saddles that lead to the products, and those were at most 0.5 eV lower.", "As a test of the program alone, VASP made r²SCAN+rVV10 single points on the same structures for 1099 steps of smaller fragments without spin. Its barriers differed from our DFT code's by a mean 0.004 eV (0.6% of their mean size), and by at most 0.03."], "outcome": "The top is a saddle that was converged on DFT's forces, with a negative curvature along its mode. DFT relaxations from its two sides gave the structures before and after it. Those could stop at 0.05 eV/Å, so either may be a shelf and no true minimum.", "top_above_the_reactants_eV": {"rev-vdW-DF2": 1.7, "r²SCAN+rVV10": 1.77, "optB88-vdW": 1.75, "RPBE": 1.7, "range": "0.07 eV, 4% of their mean size (0.07 eV without RPBE)"}, "reaction_energy_eV": {"rev-vdW-DF2": -0.05, "r²SCAN+rVV10": 0.02, "optB88-vdW": -0.07, "RPBE": -0.27, "range": "0.29 eV, 283% of their mean size (0.09 eV without RPBE)", "signs": "too near zero to tell"}, "rates": {"about": "By transition-state theory, at kT/h over the highest in free energy of the top and the two sides, with no tunnelling, diffusion or count of equivalent paths. Where two fragments meet, a constant is per site, and is to be multiplied by both coverages. The adsorbate's atoms vibrate harmonically on a rigid slab, with imaginary modes and those under 50 cm⁻¹ raised to that, which understates the entropy of what is loosely bound.", "°C": [200, 300, 400], "forward": {"rev-vdW-DF2_zero_point_change_to_the_top_eV": -0.03, "rev-vdW-DF2_prefactor_over_the_top_at_300_°C_per_s": "6.5e+12", "log10_rate_constant_per_s": {"rev-vdW-DF2": [-5.0, -1.8, 0.4], "r²SCAN+rVV10": [-5.7, -2.4, -0.1], "optB88-vdW": [-5.6, -2.3, 0.0], "RPBE": [-5.0, -1.8, 0.4], "range": [0.7, 0.6, 0.5], "range_without_RPBE": [0.7, 0.6, 0.5]}}, "backward": {"rev-vdW-DF2_zero_point_change_to_the_top_eV": -0.15, "rev-vdW-DF2_prefactor_over_the_top_at_300_°C_per_s": "2.0e+11", "log10_rate_constant_per_s": {"rev-vdW-DF2": [-5.7, -2.7, -0.6], "r²SCAN+rVV10": [-5.7, -2.7, -0.6], "optB88-vdW": [-6.5, -3.4, -1.2], "RPBE": [-8.0, -4.6, -2.2], "range": [2.3, 1.9, 1.6], "range_without_RPBE": [0.8, 0.7, 0.6]}}}, "in_rev-vdW-DF2": {"apart": {"Al(C2H5)*": "Al to 4 Al and 1 Ti", "H*": "H to 2 Al and 1 Ti", "Al*": "Al to 5 Al", "C2H6*": "no bond to the slab"}, "along_the_path": {"before": {"eV_against_the_top_on_the_structures_mesh": -1.72, "parting_Al1–C2_Å": 1.98, "forming_C2–H9_Å": 2.89, "bonded": "Al to 3 Al and 1 Ti; H to 1 Al"}, "top": {"eV_against_the_top_on_the_structures_mesh": 0.0, "parting_Al1–C2_Å": 2.22, "forming_C2–H9_Å": 1.45, "bonded": "Al to 3 Al and 1 Ti"}, "after": {"eV_against_the_top_on_the_structures_mesh": -1.77, "parting_Al1–C2_Å": 5.75, "forming_C2–H9_Å": 1.1, "bonded": "Al to 5 Al"}}, "at_the_top": {"bonds_to_the_slab_Å": {"Al1–Ti(s)": [2.53], "Al1–Al(s)": [2.64, 2.8, 2.93]}, "own_bonds_Å": {"Al1–C2": 2.22, "C2–H3": 1.1, "C2–H4": 1.11, "C2–C5": 1.52, "C5–H6": 1.1, "C5–H7": 1.1, "C5–H8": 1.1, "Al1–H9": 1.75}, "bader_charge_e": -0.24, "bader_charges_e": {"Al1": 0.41, "C2": -0.4, "H3": 0.04, "H4": 0.02, "C5": 0.03, "H6": 0.0, "H7": -0.0, "H8": 0.01, "H9": -0.36}, "work_function_eV": {"clean": 4.3, "with_it": 3.72}, "d_band_centre_of_the_bonded_atoms_when_clean_eV": 1.23, "largest_move_of_a_slab_atom_Å": 0.27, "wavenumbers_cm-1": "1348i 52 54 92 99 158 176 203 235 422 674 693 888 966 1025 1120 1190 1362 1367 1434 1439 1538 2880 2929 2974 2989 3008", "structure_Å": "Al1 0.00 0.00 1.16; C2 -0.82 -0.38 3.18; H3 -0.62 -1.31 3.74; H4 -0.04 0.33 3.53; C5 -2.23 0.16 3.40; H6 -2.97 -0.48 2.89; H7 -2.34 1.17 3.00; H8 -2.48 0.17 4.47; H9 -0.93 -1.22 2.01; Ti(s) 0.49 0.17 -1.33; Al(s) -1.00 -2.21 0.12; Al(s) -0.92 2.38 0.00; Al(s) 1.80 -2.00 0.00"}}, "run_times": ["a search for a fragment's poses with the learned potential PET-MAD (92 atoms): 534 s on 16 vCPUs (Intel Xeon).", "a search for a step's saddles with the learned potential PET-MAD (93 atoms): 2,090 s on 16 vCPUs (AMD EPYC).", "rev-vdW-DF2 search for a saddle and its ends in our DFT code, with the learned potential PET-MAD choosing the steps, 2 runs (93 atoms): 494 to 627 s each on 16 vCPUs (AMD EPYC).", "rev-vdW-DF2 relaxation of a slab in our DFT code (84 atoms): 22 s on 16 vCPUs (AMD EPYC).", "rev-vdW-DF2 single point on a slab in our DFT code, with a search for lower electronic states, 3 runs (84 to 93 atoms): 15 to 396 s each on 16 vCPUs (AMD EPYC).", "r²SCAN+rVV10 single point on a slab in our DFT code, with a search for lower electronic states, 2 runs (84 to 93 atoms): 85 to 124 s each on 16 vCPUs (AMD EPYC).", "optB88-vdW single point on a slab in our DFT code, with a search for lower electronic states, 2 runs (84 to 93 atoms): 29 to 42 s each on 16 vCPUs (AMD EPYC).", "RPBE single point on a slab in our DFT code, with a search for lower electronic states, 2 runs (84 to 93 atoms): 21 to 28 s each on 16 vCPUs (AMD EPYC).", "searches for saddles and their ends with a learned potential, and not DFT (93 atoms): 6 s on one shared H100.", "rev-vdW-DF2 force constants of an adsorbate by finite differences in our DFT code, 2 runs (93 atoms): 377 to 408 s each on 16 vCPUs (AMD EPYC)."]}